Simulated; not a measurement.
{"formula": "LuPb2", "space_group": "I4/mmm", "property": "optical response and colour of a metal", "method": {"name": "r²SCAN", "program": "our DFT code", "known_error": "In our tests on 21 metals, its reflectance near 633 nm missed the measured one by 4 percentage points in the median, but by 19 to 28 in copper, TiN and AuAl₂, and in an earlier test by 38 in VN."}, "notes": ["The spectrum is that of independent particles, without local fields or spin–orbit coupling. The free electrons' damping isn't calculated, but taken as 0.1 eV. The transitions between bands are smeared by 0.1 eV, and their lifetimes, which would smooth peaks and dips, are left out.", "A reflectance is a flat surface's at normal incidence, and the colour is that of its mirror reflection in daylight. They and ε are means over polarisations. The film is free-standing and has that mean ε, and the sunlight is AM1.5G. The sphere is far smaller than the wavelength, and a value for a range is a mean over photon energy.", "The lowest plasmon is taken as the first energy at which ε₁ rises through zero with an ε₂ under 2, or under 5 if that zero is sharp. The strongest peak of energy loss can lie far higher. Over 8 eV ε₁ often grazes zero, so the plasmon can be many eV wide, and another zero could have counted. Its energy hasn't been tested against measurement."], "structure": {"cell": {"a": 3.922, "c": 10.902}, "sites": [["Lu", "2a", 0, 0, 0], ["Pb", "4e", 0, 0, 0.3386]], "relaxed_in": "r²SCAN", "starting_structure": "a calculated one from the Materials Project"}, "values": {"unscreened_plasma_energy_of_free_electrons_eV": 7.02, "least_unscreened_plasma_energy_over_polarisations_eV": 6.36, "polarisation_of_plasmon_and_onset": "across c", "lowest_plasmon_eV": 13.33, "interband_onset_eV": null, "reflectance_percent": {"450 nm": 66, "550 nm": 72, "633 nm": 73, "650 nm": 73}, "permittivity_at_633_nm": {"ε1": -17, "ε2": 22}, "interband_ε2": {"0.5 eV": 65, "0.75 eV": 28, "1 eV": 20, "1.25 eV": 26, "1.5 eV": 34, "2 eV": 20, "3 eV": 9.1, "5 eV": 6.2}, "plasmonic_quality_−ε1/ε2_at_633_nm": 0.79, "colour_CIELAB": {"L*": 88, "a*": -1, "b*": 5, "C*": 5}, "sunlight_absorbed_by_an_opaque_piece_percent": 27, "daylight_through_a_10_nm_film_percent": 21, "width_of_hyperbolic_range_eV": 0.0, "absorption_of_a_small_sphere_in_water_um2_per_um3": {"400 to 700 nm": 16, "700 to 1350 nm": 3.6}, "mean_interband_ε2_from_800_to_2500_nm": 30}, "ground_state": {"method": "r²SCAN", "program": "our DFT code", "energy_above_hull_meV_per_atom": 164, "magnetic_order": "none"}, "repeats": [{"of": "a metal's optical spectrum", "report": ["Where the record gives no value, any figure that this repeat has for it isn't a value either.", "Optical spectrum by independent particles, in VASP with r²SCAN, on the structure that r²SCAN relaxed in our DFT code, without local fields or spin–orbit coupling. It takes from our DFT code what the highest bands add to ε₁. The free electrons' damping isn't calculated, but taken as 0.1 eV. VASP smears the transitions by 0.18 eV, against 0.1 in our DFT code, so more of the lowest ones' absorption can show at 0.5 eV.", "The free electrons' plasma energy is 6.94 eV (7.3 across c and 6.2 along c). The plasmon is given for light polarised across c, where the crystal conducts best. With the other transitions, the lowest plasmon lies at 13.28 eV, where that polarisation's ε₁ rises through zero and ε₂, with the free electrons' part, is 0.39.", "The transitions between bands give a mean ε₂ of 67 at 0.5 eV, 21 at 1 eV, 21 at 2 eV, 9.2 at 3 eV and 6.1 at 5 eV. Up to 8 eV, it has a peak of 33 at 1.5 eV. For light polarised across c, their ε₂ is already over 1 at 0.3 eV, the lowest energy that is looked at, so no onset is given. A clear window, in which it stays under 1 just above the plasmon, is looked for only where the plasmon lies under 5 eV.", "At 633 nm (1.96 eV) the mean ε is −17 + 22i, so that −ε₁/ε₂ is 0.77, and a flat surface reflects 73%, as a mean over polarisations.", "It reflects 65% at 450 nm, 71% at 550 nm and 73% at 650 nm. In daylight that is a lightness L* of 88, with a* = −1 (red is positive and green negative) and b* = 5 (yellow is positive and blue negative), for a chroma of 5.", "An opaque piece absorbs 27% of sunlight (AM1.5G), and a free film 10 nm thick, with its ε averaged over directions, would pass 21% of daylight.", "A sphere of it in water, far smaller than the wavelength, has a cross-section for absorption, in μm² for each μm³, of 16 from 400 to 700 nm and 3.6 from 700 to 1350 nm, as means over photon energy. It has no strong, clear peak between 0.5 and 5 eV, but rises to 86 by 5 eV. The sphere's plasmon needs ε₁ near −3.5 and a small ε₂.", "From 800 to 2500 nm the transitions between bands give a mean ε₂ of 32. Within that range their ε₂ is 67 at 0.5 eV, 32 at 0.75 eV, 21 at 1 eV, 28 at 1.25 eV and 33 at 1.5 eV.", "Between 0.3 and 8 eV, ε₁ has opposite signs for two polarisations over no range that is 0.05 eV wide, so it isn't hyperbolic.", "These values are from the mean of the spectra on several k-meshes, whose plasma energies are 6.9, 6.9 and 7.1 eV."]}], "notes_on_the_results": {"notes": ["The free electrons' plasma energy is 7.02 eV (7.3 across c and 6.4 along c). The plasmon is given for light polarised across c, where the crystal conducts best. With the transitions between bands, the lowest plasmon lies at 13.33 eV, where that polarisation's ε₁ rises through zero and ε₂, with the free electrons' part, is 0.38.", "Up to 8 eV, the mean ε₂ of the transitions between bands has a local peak of 34 at 1.5 eV. For light polarised across c, the ε₂ of the transitions between bands is already over 1 at 0.3 eV, the lowest energy that is looked at, so no onset is given. A clear window, in which it stays under 1 just above the plasmon, is looked for only where the plasmon lies under 5 eV.", "The absorption of a small sphere of it in water has no strong, clear peak between 0.5 and 5 eV, but rises to 85 μm² per μm³ by 5 eV. The sphere's plasmon needs ε₁ near −3.5 and a small ε₂.", "The remaining notes are on the crystal's structure and ground state.", "The crystal lies 164 meV per atom above another structure of this formula, one built by analogy with a form of YPb₂, in space group Cmcm."]}, "run_times": {"this_property": ["Our DFT code, r²SCAN single point with independent-particle optics (3 atoms, 800 k-points, 29 empty bands): 5.0 min on 4 vCPUs (AMD EPYC)."]}}